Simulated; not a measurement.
{"material": "amorphous Ti₅₅Al₂₇Nb₁₈", "nominal_atomic_percent": {"Al": 27.0, "Nb": 18.0, "Ti": 55.0}, "how_its_cells_were_made": "The learned potential PET-MAD-S 1.6 cooled 6 melts of about 100 atoms (starting temperature 2000 to 2200 K) at 22 to 210 K/ps, with its pressure corrected to DFT's, to 45% of their starting temperature, and then to 300 K in a few ps. VASP, in r²SCAN at one k-point, without spin, then relaxed each glass's atoms and volume at 0 K. So fast a quench leaves more disorder than a real glass has, and the composition may really crystallise or unmix.", "cell": "Number 1 of 6. One cell's values scatter about the glass's.", "atoms_in_the_cell": {"Al": 26, "Nb": 18, "Ti": 54}, "structure": {"method": "A learned potential's quench, relaxed in r²SCAN by VASP.", "cubic_cell_side_angstrom": 11.88, "positions_angstrom": {"Al": [[7.9, 0.25, 10.05], [10.29, 6.77, 11.87], [4.3, 2.97, 6.63], [10.31, 10.28, 6.98], [3.25, 2.55, 1.53], [9.9, 1.62, 11.5], [1.95, 5.44, 8.25], [2.91, 10.41, 9.78], [5.09, 5.4, 5.72], [9.01, 1.36, 4.48], [1.11, 0.47, 9.93], [10.59, 8.4, 8.89], [1.56, 1.61, 3.42], [3.66, 5.27, 1.47], [0.75, 6.92, 3.74], [11.38, 3.03, 4.81], [6.2, 9.09, 7.13], [2.02, 11.08, 0.39], [9.13, 3.41, 6.19], [7.77, 5.71, 5.44], [11.66, 2.86, 9.96], [3.8, 9.36, 4.03], [8.29, 2.26, 1.76], [2.97, 8.47, 11.58], [6.23, 11.54, 7.62], [5.28, 11.1, 5.13]], "Nb": [[8.6, 7.9, 3.9], [3.77, 11.73, 2.42], [4.75, 3.79, 11.21], [5.81, 0.87, 0.52], [0.38, 8.98, 11.03], [0.91, 4.28, 2.69], [9.3, 5.72, 7.94], [1.16, 6.57, 0.92], [6.69, 1.58, 5.97], [6.23, 5.98, 2.92], [8.83, 0.64, 7.38], [11.56, 4.15, 7.49], [11.61, 1.27, 7.56], [9.55, 9.46, 11.29], [11.07, 8.62, 1.87], [3.18, 6.05, 10.58], [3.56, 1.21, 10.93], [8.16, 7.27, 10.16]], "Ti": [[10.85, 3.97, 0.83], [4.69, 10.32, 0.53], [4.57, 7.94, 1.79], [7.4, 2.72, 11.17], [3.62, 9.84, 7.11], [1.9, 5.05, 5.68], [11.16, 11.23, 0.54], [6.88, 5.0, 9.93], [8.04, 5.05, 0.84], [8.22, 11.46, 0.85], [11.36, 0.1, 5.08], [1.78, 2.21, 6.11], [5.82, 6.54, 11.83], [8.17, 9.77, 8.74], [8.05, 7.9, 1.39], [8.86, 7.97, 6.53], [9.59, 10.77, 3.02], [4.94, 8.24, 9.59], [1.93, 8.94, 2.22], [5.8, 3.34, 1.92], [3.48, 0.55, 7.81], [0.85, 1.69, 0.59], [10.55, 5.8, 5.21], [5.94, 7.89, 4.83], [0.52, 11.02, 2.89], [8.05, 10.59, 5.42], [5.59, 1.98, 9.05], [4.31, 1.63, 4.16], [1.72, 8.65, 5.59], [1.88, 8.06, 8.91], [6.55, 9.86, 2.81], [2.38, 2.86, 8.94], [2.3, 11.39, 5.19], [10.95, 9.03, 4.65], [3.76, 7.28, 7.04], [9.12, 4.12, 3.44], [10.78, 1.42, 2.43], [3.51, 3.89, 3.99], [6.89, 9.39, 11.29], [0.08, 6.92, 7.07], [1.66, 4.1, 11.57], [9.56, 4.6, 10.36], [6.72, 0.57, 3.25], [6.59, 3.4, 4.35], [3.4, 6.64, 3.85], [6.83, 3.89, 7.5], [6.58, 6.64, 7.78], [5.41, 11.19, 10.0], [10.36, 6.1, 2.54], [9.06, 2.59, 8.85], [4.5, 5.0, 8.51], [10.51, 11.36, 9.55], [0.02, 6.0, 9.86], [1.02, 10.56, 7.67]]}}, "density": {"method": "The volume that VASP's r²SCAN gave after the learned potential's quench.", "known_error": "Against 31 measured amorphous metals it was 3% high on average, and its root-mean-square error in a change was 9%.", "g_per_cm3": 4.91}, "resistivity": {"method": "Calculated by the Kubo–Greenwood formula, in r²SCAN without spin, by our plane-wave PAW DFT code, at 500 eV on a shifted 3×3×3 mesh. The formula's delta function is broadened to a half-width of 0.1 eV at 1/e of its height. The conductivity is averaged over the axes. The structure is VASP's relaxed one, with no thermal motion, so the temperature enters only by the Fermi function. Spin–orbit coupling, localisation beyond the cell, and a real sample's impurities, voids and surfaces are left out.", "known_error": "It narrowly missed our bar on 93 measured amorphous metals with under 40% of Mn, Fe and Co. It was about 10% low on average, and the root-mean-square error of the logarithm was 26% (32% among films), against 53% for one constant. By a split made afterwards, the 71 that are based on transition metals give 21% against 28%, with 83% of clearly different pairs in the right order, where our bar is 85%. All ten that measure over 300 µΩ cm came out at 0.4 to 0.7 of that. Only one of the 93 held nitrogen, and none was a boride or phosphide of an early transition metal.", "at_300_k_microohm_cm": 179.0, "at_other_broadenings_microohm_cm": {"0.05 eV": 190.0, "0.2 eV": 175.0, "0.4 eV": 170.0}, "notes_on_the_results": {"cautions": ["Among the checked alloys that were calculated at 100 to 200 µΩ cm, one constant did as well as this method (22%), so a small difference from another such alloy may not be real."]}}, "density_of_states": {"method": "Our sums over the same levels, in r²SCAN without spin, by our plane-wave PAW DFT code, each broadened by exp(−x²/s²) with s = 0.15 eV, and counting both spins.", "known_error": "It wasn't checked against measurements. A measured Sommerfeld coefficient is larger than the bare one, by the electrons' coupling to vibrations and spins.", "at_the_fermi_level_per_ev_and_atom": 0.97}, "run_times": ["r²SCAN ground state and Kubo–Greenwood sums in our DFT code (98 atoms): 210 s on 16 vCPUs (AMD EPYC)."]}